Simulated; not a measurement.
{"formula": "Na3In(PO4)2", "space_group": "C2/m", "property": "surface energy and band edges", "of": {"face": "(1 0 0)", "termination": "half a plane of O, with Na at 0.54 Å beneath it as cut"}, "method": {"name": "r²SCAN on a slab, with HSE06 for the band edges that are marked so", "program": "dft", "known_error": "In our tests on ten faces, ionisation energies were on average 0.4 eV off in HSE06 and 0.8 in r²SCAN, and up to 1.1 and 1.7 too low (MgO), and seven faces' affinities 0.3 and 0.4 eV off on average, and up to 0.9 and 1.2; the surface energy is untested."}, "notes": ["The band edges are the crystal's own, and leave out the face's states in the gap.", "The cut leaves half of one plane on each side, and a face that ends in a whole plane can have very different values.", "The cut breaks 26.1 Na–O (2.26 to 2.90 Å) and 5.2 In–O (2.14 Å) bonds per nm², for the two new faces together.", "The slab is bare and stoichiometric. A learned potential (PET-OMat) chose its cut and starting positions, from which r²SCAN relaxed it, with its middle held. A reconstruction may have been missed.", "The remaining notes are on the crystal's structure and ground state.", "The gap in r²SCAN is typically 20 to 30% too narrow, by our tests."], "values": {"surface_energy_J_per_m2": 0.78, "ionisation_energy_eV": 7.28, "electron_affinity_eV": 3.04, "ionisation_energy_hse06_eV": 8.13, "electron_affinity_hse06_eV": 2.76, "gap_at_face_eV": 3.19, "filled_surface_states_above_valence_top_eV": 0.57, "empty_surface_states_below_conduction_bottom_eV": 0.48, "tensile_surface_stress_averaged_over_directions_N_per_m": 1.6, "outer_atoms_move_out_from_slab_middle_A": {"O": {"least": -0.33, "greatest": -0.06}}}, "structure": {"cell": {"a": 8.635, "b": 5.466, "c": 7.023, "beta": 90.14}, "sites": [["Na", "2a", 0, 0, 0], ["Na", "4i", 0.3104, 0, 0.7854], ["In", "2c", 0, 0, 0.5], ["P", "4i", 0.3469, 0, 0.2775], ["O", "4i", 0.2454, 0, 0.4571], ["O", "4i", 0.2493, 0, 0.099], ["O", "8j", 0.0452, 0.2701, 0.7213]], "relaxed_in": "r²SCAN", "starting_structure": "a calculated one from the Materials Project", "slab": {"atoms": 70, "thickness_A": 21.6, "surface_cell": {"a": 5.47, "b": 7.02, "gamma": 90.0}}}, "ground_state": {"method": "r²SCAN", "program": "dft", "energy_above_hull_meV_per_atom": 0, "magnetic_order": "none"}, "run_times": {"this_property": ["The learned potential PET-OMat, first guess at the structure, which DFT may not use (14 atoms): 8 s on 4 vCPUs (Intel Xeon).", "The learned potential PET-OMat, screening and relaxations of candidate slabs, 3 runs (at most 128 atoms): from 2.0 min (1 face) to 15 min (14 faces) on 16 vCPUs (Intel Xeon), summing to 21 min.", "r²SCAN relaxation in a fixed cell, 6 runs (cell with vacuum): from 26 s (42 atoms, 9 k-points, 7 steps) to 2.8 min (140 atoms, 4 k-points, 8 steps) on 16 vCPUs (Intel Xeon), summing to 5.7 min.", "r²SCAN single point, 10 runs: from 10 s (28 atoms, 48 k-points) to 72 s (140 atoms, 6 k-points, cell with vacuum) on 16 vCPUs (Intel Xeon), summing to 4.6 min.", "r²SCAN single point, 2 runs: 11 s (14 atoms, 72 k-points) and 41 s (42 atoms, 6 k-points, cell with vacuum) on 4 vCPUs (Intel Xeon).", "r²SCAN single point with band energies, 3 runs (cell with vacuum): from 50 s (70 atoms, 12 k-points, bands at 22 k-points) to 5.7 min (140 atoms, 6 k-points, bands at 17 k-points) on 16 vCPUs (Intel Xeon), summing to 7.5 min.", "r²SCAN single point with band energies, 2 runs (14 atoms, bands at 1 k-point): 7 s (36 k-points) and 7 s (48 k-points) on 4 vCPUs (Intel Xeon).", "HSE06 single point with band energies (14 atoms, 36 k-points, bands at 1 k-point): 12 s on 16 vCPUs (Intel Xeon).", "HSE06 single point, 3 runs (cell with vacuum): from 44 s (42 atoms, 6 k-points) to 3.5 min (84 atoms, 4 k-points) on 16 vCPUs (Intel Xeon), summing to 5.7 min.", "Together these used 12 vCPU-hours.", "These runs were for 3 cuts of its faces together."]}}